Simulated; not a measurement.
{"molecule": "Cu(O2CH)", "what": "The cross section and rate for the ionisation of (formato)copper by electrons, with its polarisability, in the gas", "formula": "CHCuO2", "ligands": {"O2CH": "formato"}, "about": "Each species is calculated as one molecule in vacuum, in its lowest form found. Molecules are chosen to fill series, and some have never been made.", "series": ["The ions of M(O2CH), in the gas", "The ions of CuX, in the gas"], "method": {"structure": "The lowest form found of the neutral, a singlet, from starts that the learned potential OrbMol-v2 proposed. It was relaxed in ωB97X-D3(BJ), in PySCF.", "cross_section": "The binary-encounter-Bethe (BEB) model of Kim and Rudd (Phys. Rev. A 50, 3954), a formula with no fitted constant, on the binding and kinetic energies of Hartree–Fock orbitals from PySCF 2.15.1. Those are in def2-TZVP. The level with the largest share (96%) of the orbital that ωB97X-D3(BJ)'s ion lacks is moved to ωB97M-V's vertical ionisation energy, as is any that lies above that, and the others keep Hartree–Fock's energies, which are often too deep. The rates depend strongly on those levels, so they're rougher than the peak. It's the total over all the ions that a collision gives, but leaves out excitation followed by autoionisation. Orbitals of like energies are listed together. Atoms beyond Ne have that basis uncontracted, and SBKJC core potentials, after Huo and Kim (Chem. Phys. Lett. 319, 576). Ionisation from those cores is left out.", "on_G₀W₀'s_levels": "The same sum, on ωB97X-D3(BJ)'s orbitals in that basis, with their binding energies from PySCF's G₀W₀ (density-fitted, by analytic continuation), and with no level moved. Each estimates a band of the photoelectron spectrum, without spin–orbit coupling, though beyond about 20 eV a real band often breaks up into satellites. Levels that DFT puts deeper than 40 eV only keep DFT's energies, and are marked so. A level's make-up is Löwdin's, in the free atoms' orbitals.", "dipole_and_polarisability": "ωB97M-V without its VV10 term, in PySCF, with all electrons in x2c-TZVPPall and diffuse functions. The polarisability is the electronic part alone, from the dipole in small static fields."}, "checks_against_measurements": ["On 1 measured peak cross section of a transition metal's compound, BEB on Hartree–Fock's levels is off by 0.30 Å² (2.0%), but that is too few to judge. BEB on G₀W₀'s levels is off by 9.7%.", "The rates, and the cross sections away from the peak, aren't checked.", "On 23 measured first photoelectron bands of transition metals' compounds (mostly closed shells), G₀W₀ is off by a mean of 0.25 eV (2.6%) and at most 0.7 eV, which passes the limit of 5% that was set beforehand. Their deeper levels aren't checked.", "On 16 measured polarisabilities (of hydrides, halides, three metallocenes and OsO4), ωB97M-V is off by a mean of 0.31 Å³ (3.6%), which passes the limit of 6% that was set beforehand, as do its trends. It had no case like this one, so this counts as unchecked."], "doubts": ["Some of these results are doubtful; see the notes after them."], "vertical_ionisation_energy_eV": {"ωB97M-V": 9.38, "PBE0-D3(BJ)": 9.17, "r²SCAN-D4": 8.9, "B2GP-PLYP-D3(BJ)": 10.17, "CCSD(T)": 9.61}, "Hartree–Fock_orbitals_[binding_eV,kinetic_eV,electrons]": [[11.2, 119.3, 2, "moved to the ionisation energy"], [11.4, 70.5, 2], [12.0, 76.3, 2], [13.6, 240.4, 4], [14.0, 237.9, 4], [14.2, 191.5, 2], [15.9, 66.5, 2], [17.1, 75.0, 2], [18.3, 60.9, 2], [21.5, 48.6, 2], [35.0, 77.1, 2], [38.1, 68.1, 2], [92.3, 136.9, 6], [140.9, 71.9, 2], [308.7, 436.1, 2], [558.3, 794.5, 4]], "BEB_cross_section_Å²": {"10 eV": 0.0346, "12 eV": 0.191, "15 eV": 0.764, "20 eV": 2.05, "30 eV": 4.27, "50 eV": 6.56, "70 eV": 7.49, "100 eV": 7.89, "200 eV": 7.27, "500 eV": 4.96, "1000 eV": 3.23}, "its_peak": {"eV": 110, "Å²": 7.91}, "BEB_rate_coefficient_for_Maxwellian_electrons_m³_per_s": {"kT = 2 eV": {"value": 1.3e-16, "with_the_methods'_highest_and_lowest_ionisation_energies": [1e-16, 1.5e-16]}, "kT = 3 eV": {"value": 1.1e-15, "with_the_methods'_highest_and_lowest_ionisation_energies": [9.5e-16, 1.2e-15]}, "kT = 5 eV": {"value": 7.6e-15, "with_the_methods'_highest_and_lowest_ionisation_energies": [7e-15, 8e-15]}, "kT = 10 eV": {"value": 4.3e-14, "with_the_methods'_highest_and_lowest_ionisation_energies": [4.2e-14, 4.4e-14]}}, "on_G₀W₀'s_levels": {"G₀W₀_levels_[binding_eV,kinetic_eV,electrons,make-up]": [[9.3, 178.3, 2, "51% Cu 3d, 47% O 2p"], [10.3, 165.9, 2, "51% O 2p, 49% Cu 3d"], [10.4, 206.7, 2, "75% Cu 3d"], [10.6, 251.5, 4, "96% Cu 3d"], [11.2, 155.5, 2, "51% Cu 3d, 48% O 2p"], [11.6, 99.5, 2, "51% O 2p, 24% Cu 3d"], [11.7, 143.2, 2, "55% O 2p, 43% Cu 3d"], [14.7, 49.9, 2, "59% O 2p, 36% C 2p"], [15.5, 68.1, 2, "73% O 2p"], [16.3, 61.9, 2, "58% O 2p"], [19.6, 46.8, 2, "26% C 2p, 21% O 2p"], [29.8, 78.6, 2, "67% O 2s, 28% C 2p"], [32.7, 68.6, 2, "55% O 2s, 25% C 2s"], [78.7, 136.7, 6, "100% Cu 3p", "DFT's"], [122.5, 71.7, 2, "100% Cu 3s", "DFT's"], [282.4, 435.5, 2, "99% C 1s", "DFT's"], [522.4, 793.8, 4, "100% O 1s", "DFT's"]], "BEB_cross_section_Å²": {"10 eV": 0.0266, "12 eV": 0.336, "15 eV": 1.14, "20 eV": 2.72, "30 eV": 5.2, "50 eV": 7.75, "70 eV": 8.76, "100 eV": 9.21, "200 eV": 8.51, "500 eV": 5.85, "1000 eV": 3.82}, "its_peak": {"eV": 110, "Å²": 9.23}, "BEB_rate_coefficient_for_Maxwellian_electrons_m³_per_s": {"kT = 2 eV": 1.9e-16, "kT = 3 eV": 1.5e-15, "kT = 5 eV": 1e-14, "kT = 10 eV": 5.4e-14}, "agreement": "Its first level, at 9.34 eV, is 1% below ωB97M-V's vertical ionisation energy. Its peak is 17% above that on Hartree–Fock's levels, and its rate at kT = 3 eV is 42% above theirs."}, "in_ωB97M-V": {"dipole_moment_D": 3.08, "mean_polarisability_Å³": 5.69}, "atoms_in_ωB97X-D3(BJ)_Å": "Cu 0.000 0.000 0.000; O 0.010 1.887 -0.886; C -0.523 1.331 -1.883; O -0.790 0.100 -1.926; H -0.766 1.950 -2.760", "notes_on_the_results": {"doubts": ["The double hybrid lies 0.79 eV outside the other functionals' range for the vertical ionisation energy. Either side may be wrong, as where one determinant describes a species badly."]}, "run_times": ["ωB97X-D3(BJ) relaxations of a neutral species, with its vibrations, and its single points in four functionals and with spin–orbit coupling, and its ions at that structure, its Hartree–Fock orbitals and its dipole in small fields, in PySCF (5 atoms): 455 s on 4 vCPUs (AMD EPYC).", "ωB97X-D3(BJ) single points of a neutral and its cation, with the neutral's Hartree–Fock orbitals and G0W0 levels, in PySCF (5 atoms): 54 s on 4 vCPUs (Intel Xeon)."]}